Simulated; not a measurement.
{"formula": "Sr2TaN3", "space_group": "Cmc2_1", "property": "point defect", "of": {"defect": "W on Ta's site"}, "method": {"name": "DD-RSH-CAM supercell at one k-point, with the atoms held where r²SCAN left them after a search in PBEsol, and corrected for its size", "program": "VASP 6.6.1, with our DFT code for the band gap and the permittivities, and pydefect 0.10.1 for the correction", "known_error": "Seventeen donors' levels were 0.19 eV from measured ones on average, but the six deeper than 0.1 eV were 0.4 off and the worst 1.7."}, "notes": ["Charges from +1 to −1 were calculated, in a supercell of 72 atoms whose images lie 11.2 Å apart. There, at one mean-value k-point, away from Γ, VASP relaxed twelve defect structures with PBEsol, and then, with r²SCAN, the best at each charge that the defect held. A relaxation stops, often at its first step in the second functional, once it is predicted to gain under 4 meV more in the first or 8 meV in the second, and that gain is counted. One that runs out of steps may have up to 50 meV left. The size correction (after Kumagai and Oba) uses a static permittivity of 9.3 to 12.9 by axis.", "Where W has a partly filled d or f shell, its levels are less sure, since its structures and spins come from semilocal functionals, and a hybrid too can misplace such a shell.", "Only the nearest neighbours are listed, so longer bonds may be left out.", "The remaining notes are on the crystal's structure and ground state.", "The gap in r²SCAN is typically 20 to 30% too narrow, by our tests."], "caution": "Some of these results are doubtful; see the notes after them.", "values": {"host_band_gap_eV": 3.88, "stable_charges": [1, 0, -1], "further_charges_may_be_stable": true, "transition_levels": [{"charges": "+1/0", "above_valence_band_eV": 3.42, "below_conduction_band_eV": 0.46}, {"charges": "0/-1", "above_valence_band_eV": 3.82, "below_conduction_band_eV": 0.05}]}, "structure": {"cell": {"a": 11.783, "b": 6.869, "c": 5.579}, "sites": [["Sr", "8b", 0.1612, 0.1703, 0], ["Ta", "4a", 0, 0.345, 0.4732], ["N", "4a", 0, 0.3933, 0.1271], ["N", "8b", 0.1366, 0.198, 0.5318]], "relaxed_in": "r²SCAN", "starting_structure": "a guess, made by putting other elements into another crystal's structure, and relaxing or resizing it with learned potentials"}, "ground_state": {"method": "r²SCAN", "program": "our DFT code", "energy_above_hull_meV_per_atom": 0, "magnetic_order": "none"}, "notes_on_the_results": {"notes": ["VASP then ran DD-RSH-CAM on four of the defect's structures and on the perfect cell, with the atoms held. Those are the states that were stable in r²SCAN or might become so, with any other spin that lay lowest in PBEsol but that neither of the two could hold, and the hybrid hasn't tested any other charge. The valence-band top is the perfect cell's highest level, moved by r²SCAN's step from its k-point to the true top, and the gap of 3.9 eV is DD-RSH-CAM's by our DFT code. These values leave out spin–orbit coupling, which hardly changes the ground state's gap. DD-RSH-CAM's share of exact exchange falls from 100% at short range to 20% at long range, which is the inverse of the crystal's electronic permittivity, and is half way between at 0.4 Å. Where a band edge is made of d levels whose shell isn't full, DD-RSH-CAM's gap can be far too wide: by 1 to 3 eV in the monoxides from MnO to NiO (Liu et al., 2020, J. Phys.: Condens. Matter 32, 015502). In our tests it is 0.7 eV too wide in TiO₂, whose shell is empty, and in LiCoO₂, whose cobalt has no moment, it is 6.5 eV where HSE06 gives 4.2.", "As the Fermi level rises through the gap, the defect's charge goes from +1 to 0, then −1. (+1/0) lies 3.42 eV above the valence-band top and 0.46 eV below the conduction-band bottom. (0/−1) lies 3.82 eV above the valence-band top and 0.05 eV below the conduction-band bottom.", "Counting from the valence-band top, the study from r²SCAN's energies, in HSE06's gap of 3.3 eV, has (+1/0) at 2.65 eV. That puts (+1/0) 0.63 eV below HSE06's conduction-band bottom. That study's energy at a charge of 0 isn't plain r²SCAN's, whose self-interaction tends to spread a carrier. The trapped electron's energy is taken from its orbital, as calculated in the same structure without that carrier.", "At a charge of +1, it has 4 N at 1.86 to 1.92 Å, where Ta had 4 N at 1.93 to 1.99 Å. At a charge of 0, with one unpaired electron and 71% of the atoms' spin on one W, it has 4 N at 1.86 to 2.02 Å, where Ta had 4 N at 1.93 to 1.99 Å. At a charge of −1, it has 4 N at 1.89 to 1.97 Å, where Ta had 4 N at 1.93 to 1.99 Å.", "With self-interaction taken out, the study in r²SCAN traps an electron 0.63 eV from the conduction-band bottom, at a charge of 0. Methods can differ by half an eV or more on such a carrier, even on one structure.", "No starting structure put a second electron into the first one's distortion, so a state with two may lie lower than any here, which would deepen its level or add one.", "The level (0/−1) lies so near the conduction-band bottom that the charge −1 may not be stable."]}, "run_times": {"this_property": ["Our DFT code, r²SCAN DFPT permittivity and Born charges with their ground state (12 atoms, 72 k-points, further k-points of its own for the field's response): 15 s on 16 vCPUs (AMD EPYC).", "Our DFT code, RPA@r²SCAN dielectric matrix at one q-point with its ground state (12 atoms, 4 k-points, 942 empty bands, 150 eV screening cutoff): 25 s on 16 vCPUs (Intel Xeon).", "Our DFT code, DD-RSH-CAM single point (12 atoms, 48 k-points): 82 s on 16 vCPUs (Intel Xeon).", "Our DFT code, r²SCAN single point (12 atoms, 48 k-points): 14 s on 4 vCPUs (Intel Xeon).", "Our DFT code, HSE06 single point (12 atoms, 48 k-points): 53 s on 16 vCPUs (Intel Xeon).", "Our DFT code, r²SCAN single point with band energies (12 atoms, 90 k-points, bands at 4 k-points): 20 s on 4 vCPUs (Intel Xeon).", "Our DFT code, r²SCAN DFPT Γ-point phonons, permittivity and Born charges with their ground state (12 atoms, 72 k-points, further k-points of its own for the field's response): 28 s on 16 vCPUs (AMD EPYC).", "pydefect, finite-size charge corrections, 22 runs: 2 to 5 s each on 4 vCPUs, summing to 57 s.", "Its runs, timed or not, include those on the perfect crystal, and the semilocal search for the defect's structures."]}}